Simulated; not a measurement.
{"layers_of": "F", "formula": "F", "series": "Only the coverage changes.", "face": "Pt(111)", "about": "Part of a network of reactions for the thermal atomic layer deposition of Pt on itself. The slab was cut from the crystal at rev-vdW-DF2's lattice (a = 3.954 Å), and is 6.8 Å thick, with its lowest 50% of atoms held. In rev-vdW-DF2's tests of this slab with Cl, CO and an adatom, a finer k-mesh than the energies' moved an energy of adsorption by up to 0.02 eV (1.5%), a wider cell (where the site was the same) by 0.03 eV (1.7%), and more held layers by 0.04 eV (2.7%), where the percentages are of those energies' mean size.", "method": "Plane-wave PAW DFT in our DFT code. rev-vdW-DF2 made the structures and vibrations, from starts that learned potentials proposed, and r²SCAN+rVV10, optB88-vdW and RPBE are single points on those structures. optB88-vdW is close kin to rev-vdW-DF2, so their agreement shows little. RPBE has no dispersion, so it binds large fragments too weakly, to the slab and to each other. A star marks what is adsorbed. Energies are electronic, with no zero-point energy unless they say so. PET-MAD ran with D3 dispersion. The slab is Pt76, with its lowest 38 atoms held, in a cell of 1.29 nm² by 22.5 Å, with a dipole correction. Its k-mesh is 2×2 shifted for structures and 3×3 shifted for energies, which are extrapolated from a Gaussian smearing of 0.2 eV. Each energy had a search for lower electronic states. rev-vdW-DF2's also tested for a magnet, and the other methods have spin only where it found one. Each layer is the lowest that was found with every copy whole and touching the slab, and with no atom of the slab over about 1.8 Å from its site. It has to repeat with the cell, so an order that doesn't fit is missed. Copies may not come within bonding distance, of about 1.25 single bonds, except by metal, Si or B atoms, or as bare P. Nothing here tests a layer against breaking up, or against a compound of the film.", "known_errors": ["Against 9 binding energies of H, O and small molecules on Ru, Rh and Ir, derived from measurements, the mean absolute error was 0.33 eV (29% of the mean size) in rev-vdW-DF2, 0.49 (43%) in r²SCAN+rVV10, 0.33 (29%) in optB88-vdW and 0.29 (25%) in RPBE. In rev-vdW-DF2, all of them were too strong. RPBE's error is mostly that of NH₃ and two alkanes, which it binds too weakly or not at all. In rev-vdW-DF2, 7 differences between them of over 0.2 eV (0.61 on average) were 25% off, and 100% had the right sign. So rev-vdW-DF2 missed our pass mark (0.2 eV and 25%, with differences under 50% off and 85% right in sign). Trends between faces are barely tested. No measured case had a halogen, a precursor or a large ligand, or was on Mo or a compound.", "Against the 7 densest layers seen in vacuum on Ru and Rh, the mean absolute error was 0.10 of a layer (17% of the mean size) in rev-vdW-DF2, 0.14 (23%) in r²SCAN+rVV10, 0.10 (17%) in optB88-vdW and 0.08 (14%) in RPBE. Ours end where one more molecule binds by under 30 kT, partly at assumed temperatures, and Cl's and Br's were 56% and 31% too dense in rev-vdW-DF2, though slow sticking may limit the measured ones. Against 2 measured falls of binding with coverage on Ru, the mean absolute error was 0.18 eV (41% of the mean size) in rev-vdW-DF2, 0.15 (34%) in r²SCAN+rVV10, 0.18 (40%) in optB88-vdW and 0.07 (16%) in RPBE. So rev-vdW-DF2 met our pass mark (20% in the layers, and 0.2 eV and 50% in the falls). No measured case was of a large ligand, or on Mo or a compound.", "For 42 random fragments and faces, a search twice as long from another seed differed by 0.010 eV a copy on average over 216 counts (4% of their mean change with coverage), and 0.24 at worst, where no atom of the slab had moved by over 0.8 Å. Where one had, it was 0.037 eV a copy on average over 69 counts (11% of their mean change with coverage), and 0.23 at worst.", "In 54 random cases with no spin in the narrower cells, VASP's r²SCAN+rVV10 gave the changes in a copy's mean energy with coverage within 0.011 eV of this program's on average (2.4% of their mean size), and 0.05 eV at worst."], "search": "At each count the learned potential PET-MAD began 64 to 96 relaxations, of ordered and random arrangements and of changes to the lowest. Another learned potential also ranked the lowest, with short anneals. DFT relaxed up to 4 of each count, and a lower one may exist.", "reaction": "½ F2(g) → F*", "how_to_read": "A further copy's energy is the mean for those added since the row before. Structures have z from the clean slab's highest atom. Only the last listed copy vibrates, with everything else still, and it needn't be a typical one.", "clean_face_in_rev-vdW-DF2": {"sides_Å": [[12.19, 0.0], [-6.09, 10.55]], "repeats_of_its_smallest_cell": 19, "work_function_eV": 5.95, "highest_atoms_Å": "Pt -1.60 6.85 -2.30; Pt -1.92 9.63 -2.30; Pt 1.61 0.18 -2.30; Pt 1.29 2.96 -2.30; Pt 0.96 5.74 -2.30; Pt 0.64 8.51 -2.30; Pt 3.85 1.85 -2.30; Pt 3.53 4.63 -2.30; Pt 3.21 7.40 -2.30; Pt 2.89 10.18 -2.30; Pt 6.42 0.74 -2.30; Pt 6.10 3.52 -2.30; Pt 5.78 6.29 -2.30; Pt 5.45 9.07 -2.30; Pt 8.66 2.40 -2.30; Pt 8.34 5.18 -2.30; Pt -4.17 7.96 -2.30; Pt 11.23 1.29 -2.30; Pt -1.28 4.07 -2.30; Pt -3.20 6.67 0.00; Pt -3.52 9.45 0.00; Pt 0.01 0.00 0.00; Pt -0.31 2.78 0.00; Pt -0.63 5.56 0.00; Pt -0.96 8.34 0.00; Pt 2.25 1.67 0.00; Pt 1.93 4.45 0.00; Pt 1.61 7.23 0.00; Pt 1.29 10.01 0.00; Pt 4.82 0.56 0.00; Pt 4.50 3.34 0.00; Pt 4.18 6.12 0.00; Pt 3.86 8.89 0.00; Pt 7.06 2.23 0.00; Pt 6.74 5.01 0.00; Pt 6.42 7.78 0.00; Pt 9.63 1.12 0.00; Pt 9.31 3.89 0.00"}, "layers": [{"copies": 1, "per_nm²": 0.8, "each_further_copy_eV": {"rev-vdW-DF2": -1.94, "r²SCAN+rVV10": -2.15, "optB88-vdW": -1.96, "RPBE": -1.68, "range": "0.47 eV, 24% of their mean size (0.21 eV without RPBE)", "signs": "agree"}, "in_rev-vdW-DF2": {"copies_by_their_bonds": {"F to 1 Pt": 1}, "bonds_to_the_slab_Å": {"F–Pt": "1.97"}, "mean_bader_charge_e": -0.55, "work_function_eV": 6.28, "largest_move_of_a_slab_atom_Å": 0.06, "the_last_copy's_wavenumbers_cm-1": "87 87 479", "structure_Å": "F 4.83 0.58 2.03"}}, {"copies": 3, "per_nm²": 2.3, "each_further_copy_eV": {"rev-vdW-DF2": -1.9, "r²SCAN+rVV10": -2.1, "optB88-vdW": -1.92, "RPBE": -1.64, "range": "0.46 eV, 24% of their mean size (0.20 eV without RPBE)", "signs": "agree"}, "mean_of_all_copies_eV": {"rev-vdW-DF2": -1.91, "r²SCAN+rVV10": -2.12, "optB88-vdW": -1.93, "RPBE": -1.65}, "in_rev-vdW-DF2": {"copies_by_their_bonds": {"F to 1 Pt": 3}, "bonds_to_the_slab_Å": {"F–Pt": "1.96 to 1.97"}, "to_the_nearest_other_copy_Å": "4.84 to 4.85", "mean_bader_charge_e": -0.53, "work_function_eV": 6.89, "largest_move_of_a_slab_atom_Å": 0.06, "the_last_copy's_wavenumbers_cm-1": "85 87 489", "structure_Å": "F 4.82 0.57 2.02; F -3.19 6.67 2.01; F 4.18 6.12 2.02"}}, {"copies": 6, "per_nm²": 4.7, "each_further_copy_eV": {"rev-vdW-DF2": -1.8, "r²SCAN+rVV10": -2.04, "optB88-vdW": -1.82, "RPBE": -1.47, "range": "0.57 eV, 32% of their mean size (0.24 eV without RPBE)", "signs": "agree"}, "mean_of_all_copies_eV": {"rev-vdW-DF2": -1.86, "r²SCAN+rVV10": -2.08, "optB88-vdW": -1.88, "RPBE": -1.56}, "in_rev-vdW-DF2": {"copies_by_their_bonds": {"F to 1 Pt": 4, "F to 2 Pt": 2}, "bonds_to_the_slab_Å": {"F–Pt": "1.95 to 2.24"}, "to_the_nearest_other_copy_Å": "3.53 to 3.93", "mean_bader_charge_e": -0.52, "work_function_eV": 7.41, "largest_move_of_a_slab_atom_Å": 0.17, "the_last_copy_is_bonded": "F to 1 Pt", "the_last_copy's_wavenumbers_cm-1": "84 90 503", "structure_Å": "F 2.34 1.75 1.99; F 5.74 2.63 1.61; F 10.81 0.43 1.63; F 4.23 6.23 2.02; F 1.32 10.07 1.97; F -2.81 4.03 2.04"}}, {"copies": 9, "per_nm²": 7.0, "each_further_copy_eV": {"rev-vdW-DF2": -1.76, "r²SCAN+rVV10": -1.99, "optB88-vdW": -1.79, "RPBE": -1.42, "range": "0.57 eV, 33% of their mean size (0.23 eV without RPBE)", "signs": "agree"}, "mean_of_all_copies_eV": {"rev-vdW-DF2": -1.82, "r²SCAN+rVV10": -2.05, "optB88-vdW": -1.85, "RPBE": -1.52}, "in_rev-vdW-DF2": {"copies_by_their_bonds": {"F to 1 Pt": 5, "F to 2 Pt": 4}, "bonds_to_the_slab_Å": {"F–Pt": "1.94 to 2.22"}, "to_the_nearest_other_copy_Å": "3.05 to 3.59", "mean_bader_charge_e": -0.51, "work_function_eV": 7.89, "largest_move_of_a_slab_atom_Å": 0.27, "the_last_copy_is_bonded": "F to 2 Pt", "the_last_copy's_wavenumbers_cm-1": "125 128 359", "structure_Å": "F 4.27 5.83 1.95; F 7.85 5.79 1.65; F -0.49 5.34 2.01; F 10.74 1.90 1.64; F -8.14 8.87 2.00; F 2.70 -1.24 1.98; F 0.17 9.12 1.65; F 7.21 2.03 1.99; F 3.40 2.47 1.64"}}, {"copies": 12, "per_nm²": 9.3, "each_further_copy_eV": {"rev-vdW-DF2": -1.69, "r²SCAN+rVV10": -1.91, "optB88-vdW": -1.69, "RPBE": -1.31, "range": "0.60 eV, 36% of their mean size (0.22 eV without RPBE)", "signs": "agree"}, "mean_of_all_copies_eV": {"rev-vdW-DF2": -1.79, "r²SCAN+rVV10": -2.01, "optB88-vdW": -1.81, "RPBE": -1.46}, "in_rev-vdW-DF2": {"copies_by_their_bonds": {"F to 1 Pt": 9, "F to 2 Pt": 3}, "bonds_to_the_slab_Å": {"F–Pt": "1.92 to 2.22"}, "to_the_nearest_other_copy_Å": "2.78 to 2.95", "mean_bader_charge_e": -0.47, "work_function_eV": 8.41, "largest_move_of_a_slab_atom_Å": 0.17, "the_last_copy_is_bonded": "F to 1 Pt", "the_last_copy's_wavenumbers_cm-1": "87 150 533", "structure_Å": "F -2.66 10.59 1.56; F -8.31 6.20 1.92; F 9.46 1.21 1.90; F -3.24 6.43 1.92; F 7.27 3.62 1.58; F -0.79 8.47 1.88; F 0.24 0.04 1.91; F 2.38 9.09 1.57; F 4.41 3.18 1.90; F 6.39 7.75 1.99; F -0.40 5.60 1.91; F -0.16 2.83 1.92"}}, {"copies": 15, "per_nm²": 11.7, "each_further_copy_eV": {"rev-vdW-DF2": -1.67, "r²SCAN+rVV10": -1.83, "optB88-vdW": -1.67, "RPBE": -1.28, "range": "0.55 eV, 34% of their mean size (0.16 eV without RPBE)", "signs": "agree"}, "mean_of_all_copies_eV": {"rev-vdW-DF2": -1.76, "r²SCAN+rVV10": -1.98, "optB88-vdW": -1.78, "RPBE": -1.43}, "in_rev-vdW-DF2": {"copies_by_their_bonds": {"F to 1 Pt": 13, "F to 2 Pt": 2}, "bonds_to_the_slab_Å": {"F–Pt": "1.91 to 2.19"}, "to_the_nearest_other_copy_Å": "2.70 to 3.26", "mean_bader_charge_e": -0.44, "work_function_eV": 8.85, "largest_move_of_a_slab_atom_Å": 0.16, "the_last_copy_is_bonded": "F to 1 Pt", "the_last_copy's_wavenumbers_cm-1": "129 157 554", "structure_Å": "F 2.23 1.66 1.90; F 6.96 6.40 1.52; F -0.61 6.95 1.57; F 9.21 4.25 1.88; F 4.49 3.38 1.90; F 7.06 2.26 1.91; F 3.81 8.81 1.90; F -0.37 2.86 1.91; F 1.75 4.72 1.87; F 9.60 1.11 1.90; F 4.21 6.14 1.85; F 1.17 9.72 1.87; F 4.78 0.46 1.91; F -3.53 9.06 1.88; F 6.10 10.47 1.91"}}, {"copies": 19, "per_nm²": 14.8, "each_further_copy_eV": {"rev-vdW-DF2": -1.59, "r²SCAN+rVV10": -1.76, "optB88-vdW": -1.59, "RPBE": -1.15, "range": "0.61 eV, 40% of their mean size (0.17 eV without RPBE)", "signs": "agree"}, "mean_of_all_copies_eV": {"rev-vdW-DF2": -1.73, "r²SCAN+rVV10": -1.93, "optB88-vdW": -1.74, "RPBE": -1.37}, "in_rev-vdW-DF2": {"copies_by_their_bonds": {"F to 1 Pt": 19}, "bonds_to_the_slab_Å": {"F–Pt": "1.90"}, "to_the_nearest_other_copy_Å": "2.79 to 2.80", "mean_bader_charge_e": -0.4, "work_function_eV": 9.25, "largest_move_of_a_slab_atom_Å": 0.06, "the_last_copy's_wavenumbers_cm-1": "167 167 562", "structure_Å": "F 2.25 1.66 1.85; F -3.53 9.44 1.85; F 1.93 4.44 1.85; F 3.85 8.88 1.85; F 6.42 7.77 1.85; F 9.30 3.88 1.85; F 1.28 10.00 1.85; F -0.64 5.55 1.85; F 0.96 12.77 1.85; F 4.81 0.55 1.85; F 4.49 3.33 1.85; F -3.20 6.66 1.85; F 1.61 7.22 1.85; F 4.17 6.11 1.85; F 6.74 4.99 1.85; F -0.96 8.33 1.85; F -6.09 10.55 1.85; F -0.32 2.77 1.85; F 3.53 11.66 1.85"}}, {"copies": 22, "per_nm²": 17.1, "each_further_copy_eV": {"rev-vdW-DF2": 0.43, "r²SCAN+rVV10": 0.04, "optB88-vdW": 0.4, "RPBE": 1.15, "range": "1.11 eV, 220% of their mean size (0.39 eV without RPBE)", "signs": "agree"}, "mean_of_all_copies_eV": {"rev-vdW-DF2": -1.43, "r²SCAN+rVV10": -1.66, "optB88-vdW": -1.45, "RPBE": -1.03}, "in_rev-vdW-DF2": {"copies_by_their_bonds": {"F to 1 Pt": 19, "F to 2 Pt": 2, "F to 3 Pt": 1}, "bonds_to_the_slab_Å": {"F–Pt": "1.91 to 2.13"}, "to_the_nearest_other_copy_Å": "2.28 to 2.62", "mean_bader_charge_e": -0.4, "work_function_eV": 9.21, "largest_move_of_a_slab_atom_Å": 0.73, "the_last_copy_is_bonded": "F to 1 Pt", "the_last_copy's_wavenumbers_cm-1": "188 235 536", "structure_Å": "F -0.18 9.98 1.11; F -3.63 9.14 1.85; F 7.25 3.69 1.20; F -1.22 7.91 1.88; F 5.51 2.03 0.85; F 4.16 3.75 1.95; F 1.97 9.70 1.95; F -0.66 5.46 1.82; F 6.24 5.59 1.96; F 10.04 1.05 1.89; F -0.22 2.80 1.82; F 9.59 3.81 1.84; F 8.82 6.40 1.85; F 4.16 8.90 1.79; F 6.41 7.94 1.80; F 0.22 0.03 1.80; F 2.10 1.89 1.82; F 3.86 6.35 1.83; F 1.43 7.22 1.82; F 1.77 4.57 1.83; F 7.53 1.55 2.25; F -2.04 11.06 2.20"}}, {"copies": 23, "per_nm²": 17.9, "each_further_copy_eV": {"rev-vdW-DF2": 0.76, "r²SCAN+rVV10": 0.43, "optB88-vdW": 0.74, "RPBE": 1.47, "range": "1.04 eV, 122% of their mean size (0.33 eV without RPBE)", "signs": "agree"}, "mean_of_all_copies_eV": {"rev-vdW-DF2": -1.34, "r²SCAN+rVV10": -1.57, "optB88-vdW": -1.35, "RPBE": -0.92}, "in_rev-vdW-DF2": {"copies_by_their_bonds": {"F to 1 Pt": 19, "F to 2 Pt": 3, "F to 3 Pt": 1}, "bonds_to_the_slab_Å": {"F–Pt": "1.91 to 2.11"}, "to_the_nearest_other_copy_Å": "2.26 to 2.54", "mean_bader_charge_e": -0.4, "work_function_eV": 9.19, "largest_move_of_a_slab_atom_Å": 0.66, "the_last_copy_is_bonded": "F to 1 Pt", "the_last_copy's_wavenumbers_cm-1": "204 313 517", "structure_Å": "F -2.83 6.71 1.85; F 1.78 4.09 1.86; F -0.81 8.40 1.81; F 7.46 4.78 1.95; F 3.41 6.00 2.24; F 2.43 8.34 1.22; F 9.40 1.41 1.85; F -3.18 9.43 1.82; F -0.17 0.72 1.94; F 6.90 7.16 2.23; F 2.24 1.49 1.82; F 1.12 10.30 1.82; F 4.81 0.55 1.80; F 4.14 9.60 2.24; F 6.66 9.26 1.20; F 6.91 2.30 1.82; F 4.31 3.03 1.83; F 4.81 7.59 0.88; F 5.35 5.15 1.23; F -0.77 5.39 1.75; F -0.39 2.97 1.74; F 9.52 3.85 1.75; F 1.07 6.69 1.95"}}, {"copies": 25, "per_nm²": 19.4, "each_further_copy_eV": {"rev-vdW-DF2": 1.31, "r²SCAN+rVV10": 0.93, "optB88-vdW": 1.34, "RPBE": 2.21, "range": "1.28 eV, 88% of their mean size (0.41 eV without RPBE)", "signs": "agree"}, "mean_of_all_copies_eV": {"rev-vdW-DF2": -1.13, "r²SCAN+rVV10": -1.37, "optB88-vdW": -1.14, "RPBE": -0.67}, "in_rev-vdW-DF2": {"copies_by_their_bonds": {"F to 1 Pt": 18, "F to 3 Pt": 4, "F to 2 Pt": 3}, "bonds_to_the_slab_Å": {"F–Pt": "1.91 to 2.20"}, "to_the_nearest_other_copy_Å": "2.30 to 2.44", "mean_bader_charge_e": -0.41, "work_function_eV": 9.12, "largest_move_of_a_slab_atom_Å": 0.45, "the_last_copy_is_bonded": "F to 3 Pt", "the_last_copy's_wavenumbers_cm-1": "284 327 369", "structure_Å": "F 1.93 5.10 2.13; F 0.61 3.01 1.78; F 5.28 3.29 1.76; F 4.38 1.07 1.73; F 4.35 5.52 2.00; F -0.53 5.38 1.76; F -0.37 0.71 1.75; F -2.87 9.54 1.73; F 6.79 1.28 1.79; F 3.20 7.40 1.04; F 6.82 5.17 1.77; F -1.66 3.15 1.40; F -5.19 9.30 1.04; F 1.00 7.36 2.00; F -0.34 9.74 1.04; F 8.04 3.17 1.41; F 5.84 7.45 2.13; F -1.39 7.66 1.76; F -3.88 7.35 1.80; F 4.27 9.33 1.99; F 1.85 9.65 2.12; F -2.88 5.31 1.41; F 9.42 1.08 1.77; F 2.00 1.04 1.73; F 2.95 3.17 1.03"}}], "denser_layers": "With 26 copies PET-MAD's relaxations left no such layer: one of the slab's atoms left its site (27 starts); two copies came within bonding distance (5 starts). DFT didn't try that count. So the last row is where the search ended, and a real layer may saturate before or after it.", "lower_structures": ["In rev-vdW-DF2, with 25 in the cell, a start in which one of the slab's atoms left its site ended 10.18 eV a cell lower, so that layer is at best metastable."], "whether_the_methods_agree_on_further_copies": {"margin_eV": 0.05, "on_each_member's_sign": {"agree": 9, "disagree": 0, "too_close_to_tell": 1}, "on_each_pair's_order": {"agree": 42, "disagree": 0, "too_close_to_tell": 3}}, "run_times": ["a search for a fragment's layers with the learned potential PET-MAD (104 atoms): 2,921 s on 16 vCPUs (AMD EPYC).", "anneals by molecular dynamics, and relaxations with a learned potential, and not DFT, 10 runs (77 to 101 atoms): 85 to 126 s each on one shared H100.", "relaxations with a learned potential, and not DFT, 10 runs (77 to 101 atoms): 1 to 7 s each on one shared H100.", "rev-vdW-DF2 relaxation of a slab in our DFT code, 39 runs (76 to 101 atoms): 64 to 1,278 s each on 16 vCPUs (AMD EPYC, Intel Xeon).", "rev-vdW-DF2 single point on a slab in our DFT code, with a search for lower electronic states, 12 runs (76 to 101 atoms): 46 to 3,363 s each on 16 vCPUs (AMD EPYC, Intel Xeon).", "r²SCAN+rVV10 single point on a slab in our DFT code, with a search for lower electronic states, 11 runs (76 to 101 atoms): 198 to 706 s each on 16 vCPUs (AMD EPYC, Intel Xeon).", "optB88-vdW single point on a slab in our DFT code, with a search for lower electronic states, 11 runs (76 to 101 atoms): 66 to 136 s each on 16 vCPUs (AMD EPYC, Intel Xeon).", "RPBE single point on a slab in our DFT code, with a search for lower electronic states, 11 runs (76 to 101 atoms): 43 to 157 s each on 16 vCPUs (AMD EPYC, Intel Xeon).", "rev-vdW-DF2 force constants of an adsorbate by finite differences in our DFT code, 10 runs (77 to 101 atoms): 98 to 424 s each on 16 vCPUs (AMD EPYC, Intel Xeon)."]}